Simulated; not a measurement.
{"title": "Diffusion of Mo through IrAl, by Al vacancies", "series": ["Guests in IrAl, on the Al site", "Mo in intermetallic compounds, on a host atom's site"], "method": "Plane-wave PAW DFT in our DFT code, in a neutral periodic cell of the ideal crystal, of fixed size, at 0 K, with no zero-point energy or spin–orbit coupling. The learned potential PET-OMat-S 1.0 proposed starting structures, and gives none of the values. r²SCAN relaxed them with quicker settings: a 2×2×2 k-mesh, a smearing of 0.2 eV, coarser grids, larger cores for a host's late metals, and plane waves that fade out around 390 eV. r²SCAN's energies are single points at those structures, on a 5×5×5 mesh (interpolated from a coarser one) with that cutoff at 570 eV and a search for lower electronic and magnetic states, and are extrapolated from a smearing of 0.1 eV to none. PBEsol, RPBE and optB86b-vdW gave single points on the coarse mesh, with spin only where r²SCAN has moments and with those structures stretched to each one's own lattice, and take r²SCAN's correction for the mesh.", "search": "The potential found 9 forms and tried 45 paths between them. r²SCAN then made 10 relaxations, screened the saddles that could matter by single points, and made 3 climbing-image elastic bands, from bent starts. No saddle's vibrations were calculated. The search allows one vacancy, within 5.4 Å of the guest, and at most one host atom on a wrong site, so it leaves out clusters of vacancies. This is diffusion through the perfect lattice, while in a real film grain boundaries are often much faster.", "definitions": "The migration barrier is the highest saddle of the lowest path found on which the guest can travel without end, over the defect's lowest form. The pair has to travel as a whole, so the vacancy must also get round the guest, or leave it and come back. A binding energy is positive where the two attract. The activation energies are the highest saddle over the lone guest on its site, with and without the cost of making the vacancy, and hold at low temperature while few guests are paired. But where a vacancy costs less than the binding energy, most guests on these sites are paired in equilibrium, so the one with equilibrium vacancies counts from the pair, and equals the migration barrier. Clusters aren't allowed for. A guest that prefers another sort of site has to pay that difference too. A removed host atom joins its own pure element (face-centred cubic Ir; face-centred cubic Al), so energies for different sites aren't for one equilibrium. A relaxation volume is by how much the defect would swell a free crystal, and directions are on the conventional cell's three axes.", "known_errors": "Against measurements, the main method's activation energies with equilibrium vacancies, taken at a pure element's chemical potential or midway between the two and not at these records' narrower limits, were 51% off on average (2.25 eV, and at worst 101% too high, for Mo in MoSi₂) for 10 cases in TiC, ZrC, NbC, NiAl, MoSi₂, TiSi₂, CoSi₂ and TiN, and 9 were too high. That misses our mark for the values. The other functionals erred alike. The cell's size and the search's limits explain a part. The rest, which wasn't tested, is probably that real samples are off stoichiometry, and diffuse by clusters of defects or along boundaries. So diffusion in a real film may be many decades faster. The barrier wasn't checked apart from the other terms. In tests, a final mesh 1.6 times as dense moved 9 barriers by 0.01 eV on average (0.4% of their size, and 0.03 eV at most), and 21 vacancies' formation energies by 0.03 eV on average (1.4% of their size, and 0.13 eV at most). Cells of twice the size moved 14 barriers by 0.09 eV on average (3.0% of their size, and 0.39 eV at most), and 12 vacancies' formation energies by 0.07 eV on average (2.3% of their size, and 0.29 eV at most). VASP in our DFT code's place moved 7 barriers by 0.01 eV on average (0.3% of their size, and 0.02 eV at most), and 4 vacancies' formation energies by 0.01 eV on average (0.3% of their size, and 0.02 eV at most). The search can miss a lower path or form. Of 53 routes that a test searched again, twice as hard and with other potentials, 4 ended with a saddle or a resting form over 0.1 eV lower, and 2 with one that much higher, by up to 23% of the barrier. Binding energies are less sure in proportion. The denser mesh moved 7 of them by 0.03 eV on average (9% of their size, and 0.06 eV at most), and the larger cells moved 10 by 0.04 eV (10%, and 0.14 eV at most).", "host": {"name": "IrAl", "structure": "CsCl type", "space_group": "Pm-3m (221)", "r²SCAN lattice constants, Å": [2.994, 2.994, 2.994], "r²SCAN bulk modulus, GPa": 250, "supercell": "108 sites, at least 12.7 Å from their images", "formation energy, eV per atom": {"r²SCAN": -1.04, "PBEsol": -0.93, "RPBE": -0.92, "optB86b-vdW": -0.93}, "r²SCAN mean Bader charges, e": {"Ir": -2.33, "Al": 2.33}}, "values": {"migration barrier, eV": {"r²SCAN": 3.68, "PBEsol": 3.43, "RPBE": 3.12, "optB86b-vdW": 3.22}, "vacancy's formation energy, eV": {"against pure Al": {"r²SCAN": 1.37, "PBEsol": 1.52, "RPBE": 1.24, "optB86b-vdW": 1.32}}, "binding energy of the lowest pair, eV": {"r²SCAN": 0.14, "PBEsol": 0.12, "RPBE": 0.07, "optB86b-vdW": 0.08}, "activation energy at a fixed concentration of vacancies, eV": {"r²SCAN": 3.54, "PBEsol": 3.31, "RPBE": 3.05, "optB86b-vdW": 3.14}, "r²SCAN binding energy of a pair 5.19 Å apart, eV": 0.14, "the path's highest hop that moves the guest": {"in which": "the guest moves 2.85 Å", "its top over the lowest pair, eV": {"r²SCAN": 3.68, "PBEsol": 3.43, "RPBE": 3.12, "optB86b-vdW": 3.22}}, "directions": "That barrier is for travel in all three dimensions.", "agreement": "r²SCAN, PBEsol, RPBE and optB86b-vdW put the migration barrier from 3.12 to 3.68 eV, a spread of 15% of r²SCAN's value."}, "rates": {"about": "Each is log₁₀ of a rate in s⁻¹, as ν exp(−E/kT) with that functional's energy. ν is 4.7 THz, the frequency in a sine-shaped well of the limiting hop's r²SCAN height, length and mass. That leaves out the entropy and the number of equivalent hops, which can add two or more decades, and an error of 0.1 eV is 0.75 decades at 400 °C.", "one pair's passages over the highest saddle": {"100 °C": {"r²SCAN": -37.1, "PBEsol": -33.6, "RPBE": -29.5, "optB86b-vdW": -30.8}, "400 °C": {"r²SCAN": -14.9, "PBEsol": -13.0, "RPBE": -10.7, "optB86b-vdW": -11.5}, "800 °C": {"r²SCAN": -4.6, "PBEsol": -3.4, "RPBE": -2.0, "optB86b-vdW": -2.5}}}, "the lowest form, in r²SCAN": {"form": "The guest is on a site of Al, 0.05 Å from its centre. Empty site: Al (5.1 Å from the guest).", "guest's nearest atoms' distances, Å": {"Ir": [2.61, 2.64, 2.64, 2.64, 2.66, 2.66, 2.66, 2.68], "Al": [2.96, 2.97, 2.97, 3.01, 3.01, 3.01]}, "guest's Bader charge, e": 0.93, "guest's Bader volume, Å³": 12.2, "guest's moment, μB": 1.47, "relaxation volume, Å³": -1.4, "atoms around the guest (x y z from it, Å)": "Ir -1.51 1.51 1.51; Ir -1.51 1.51 -1.56; Ir -1.51 -1.56 1.51; Ir 1.56 1.51 1.51; Ir -1.50 -1.55 -1.55; Ir 1.55 1.50 -1.55; Ir 1.55 -1.55 1.50; Ir 1.55 -1.55 -1.55; Al 0.02 -0.01 2.96; Al -2.97 -0.01 -0.01; Al 0.02 2.97 -0.01; Al 0.03 -0.03 -3.01; Al 0.03 -3.01 -0.03; Al 3.01 -0.03 -0.03"}, "the highest saddle, in r²SCAN": {"on a hop in which": "the guest moves 2.85 Å", "guest's nearest atoms' distances, Å": {"Ir": [2.27, 2.43, 2.44, 2.65]}, "guest's Bader charge, e": 1.06, "guest's Bader volume, Å³": 14.4, "guest's moment, μB": 1.09, "relaxation volume, Å³": 7.5, "atoms around the guest (x y z from it, Å)": "Ir 0.00 1.60 -1.61; Ir 0.00 1.19 2.11; Ir 0.00 -2.12 -1.22; Ir 0.00 -1.88 1.87; Al -1.42 2.60 0.32; Al 1.42 2.60 0.32; Al -1.42 -0.34 -2.62; Al 1.42 -0.34 -2.62; Ir -2.95 1.17 -1.19; Ir 2.95 1.17 -1.19"}, "path": {"about": "Energies here are r²SCAN's with the quicker settings, over form A, which is the lowest with the final ones. These hops can be repeated without end, and each round advances the guest by 2.12 Å along [0 1 -1] on average.", "forms": {"A": {"energy, eV": 0.0, "form": "The guest is on a site of Al, 0.05 Å from its centre. Empty site: Al (5.1 Å from the guest)."}, "B": {"energy, eV": 0.04, "form": "The guest is on a site of Al, 0.03 Å from its centre. Empty site: Al (4.2 Å from the guest)."}, "C": {"energy, eV": 0.08, "form": "The guest is on a site of Al, 0.07 Å from its centre. Empty site: Al (2.9 Å from the guest)."}}, "hops": [{"from": "A", "to": "B", "in which": "an atom of Al moves 2.89 Å", "top, eV": 2.6}, {"from": "B", "to": "C", "in which": "an atom of Al moves 2.87 Å", "top, eV": 2.05}, {"from": "C", "to": "C", "in which": "the guest moves 2.85 Å", "top, eV": 3.59}, {"from": "C", "to": "B", "in which": "an atom of Al moves 2.87 Å", "top, eV": 2.05}, {"from": "B", "to": "A", "in which": "an atom of Al moves 2.89 Å", "top, eV": 2.6}]}, "notes_on_the_results": {"doubts": ["In r²SCAN this ideal crystal would gain by forming vacancies at any chemical potentials, so a real one probably differs from it, and nothing is given for an equilibrium."]}, "run_times": ["r²SCAN relaxation of the perfect supercell, in our DFT code (108 atoms): 48 s on 16 vCPUs (AMD EPYC).", "r²SCAN single points at the full cutoff, on the fine mesh with a search for lower electronic states, and on the coarse mesh, in our DFT code, 6 runs (107 to 108 atoms): 33 to 58 s each on one H100.", "single points in PBEsol, RPBE, optB86b-vdW, in our DFT code, 4 runs (107 to 108 atoms): 11 to 90 s each on one H100.", "relaxations of a reference crystal or molecule in each functional, in our DFT code, 8 runs (1 to 2 atoms): 6 to 16 s each on 8 vCPUs (AMD EPYC, Intel Xeon).", "a search for forms and paths with the learned potential PET-OMat-S 1.0, which only proposes structures (107 atoms): 539 s on 8 vCPUs (AMD EPYC).", "a stretch of the search for the lowest path, which is many r²SCAN relaxations and elastic bands, in our DFT code (107 atoms): 122 s on one H100.", "a search for single sites' forms with the learned potential PET-OMat-S 1.0, which only proposes structures, 2 runs (107 to 108 atoms): 52 to 178 s each on 4 vCPUs (AMD EPYC, Intel Xeon).", "r²SCAN relaxations of one site, in our DFT code, 2 runs (107 to 108 atoms): 69 to 131 s each on 8 vCPUs (AMD EPYC)."]}